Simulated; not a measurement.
{"formula": "Ca2MgIn6", "space_group": "P-3m1", "property": "plasma frequency and Fermi velocity", "method": {"name": "r²SCAN", "program": "The DFT code and BoltzTraP2 26.3.1", "known_error": "In our tests on 28 metals, its plasma frequencies missed the measured ones by 13% in the median and were mostly too high, most of all in the magnets Fe and FeSn, at 1.7 and 2.6 times the measured."}, "notes": ["BoltzTraP2 interpolated the bands from 1943 irreducible k-points. The sums over the Fermi surface are at 300 K, without spin–orbit coupling. The plasma frequency is Drude's, unscreened. All electrons are taken to have one mean free path λ, which isn't calculated. Correlations that make electrons heavier are left out."], "values": {"plasma_frequency_eV": 4.88, "rms_fermi_velocity_1e5_m_per_s": 8.26, "resistivity_times_mean_free_path_1e-16_ohm_m2": 17.8, "lowest_plasma_frequency_eV": 3.65, "highest_plasma_frequency_eV": 5.4, "resistivity_times_mean_free_path_along_best_axis_1e-16_ohm_m2": 15.3, "resistivity_times_mean_free_path_along_worst_axis_1e-16_ohm_m2": 26.6}, "structure": {"cell": {"a": 6.496, "c": 6.505}, "sites": [["Ca", "2d", "1/3", "2/3", 0.1398], ["Mg", "1a", 0, 0, 0], ["In", "6i", 0.1774, 0.8226, 0.6732]], "relaxed_in": "r²SCAN", "starting_structure": "a calculated one from the Alexandria database"}, "ground_state": {"method": "r²SCAN", "program": "dft", "energy_above_hull_meV_per_atom": 59, "magnetic_order": "none"}, "notes_on_the_results": {"notes": ["The plasma frequency is 5.40 eV in the ab plane and 3.65 along c, with a root mean square of 4.88. On their own k-mesh, these sums have 0.35 states per eV and atom at the Fermi level.", "The resistivity times λ is 15.3 × 10⁻¹⁶ Ω m² in the ab plane and 26.6 along c, with a harmonic mean of 17.8."]}, "run_times": {"this_property": ["r²SCAN single point with band energies (9 atoms, 180 k-points, bands at 42 k-points): 15 s on 4 vCPUs (AMD EPYC).", "r²SCAN single point with band energies, 8 runs (9 atoms, 180 k-points): from 11 s (bands at 116 k-points) to 42 s (bands at 1,943 k-points) on 16 vCPUs (AMD EPYC), summing to 2.6 min.", "BoltzTraP2, band interpolation and Boltzmann transport, 5 runs (9 atoms, 6 bands): from 6 s (42 irreducible k-points) to 29 s (1,943 irreducible k-points) on 4 vCPUs (AMD EPYC), summing to 59 s.", "Together these used 47 vCPU-minutes."]}}